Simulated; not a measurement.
{"formula": "Ca2FeCrO5", "space_group": "Pnma", "property": "magnetic ground state among collinear orders", "method": {"name": "r²SCAN+U (U = 2.5 eV on Fe and 1 eV on Cr)", "program": "dft", "known_error": "On oxides and halides with a U in our tests, it told rightly whether a magnet has a net moment or is an antiferromagnet in 158 of 184, missed measured ordered moments by 0.3 μB on average, and gave an order to 10 of 11 that really have none. Its competing phases and elements may have used any of our builds. Put on one zero, their energies agreed within 0.13 meV per atom in nine of ten, but about one magnetic run in fifty ended in another state."}, "notes": ["The moments are spins alone, and a site's is that within a sphere whose radius is about 0.4 of its atom's shortest bond.", "A label such as O2 counts that element's sites, in the structure's order.", "In our tests on oxides, the gap in r²SCAN with a U missed measured ones by 0.5 eV on average, and was about as often too wide as too narrow."], "caution": "Some of these results are doubtful; see the notes after them.", "structure": {"cell": {"a": 5.4, "b": 14.52, "c": 5.593}, "sites": [["Ca", "8d", 0.02, 0.106, 0.4758], ["Fe", "4c", 0.0554, 0.25, 0.9329], ["Cr", "4a", 0, 0, 0], ["O", "4c", 0.4053, 0.25, 0.8761], ["O", "8d", 0.0237, 0.6377, 0.9283], ["O", "8d", 0.238, 0.517, 0.2618]], "relaxed_in": "r²SCAN+U (U = 2.5 eV on Fe and 1 eV on Cr)", "starting_structure": "a calculated one from the Materials Project"}, "values": {"magnetic_order": "antiferromagnetic", "kind_of_order_is_decided_in_this_method": true, "net_moment_μB_per_formula_unit": 0.0, "site_moments_μB": {"Fe": [3.69, -3.69], "Cr": [2.33, -2.33], "O2": [0.18, -0.18]}, "list_of_orders": [{"order": "the ground state's order (spins opposed in all of the Fe–Fe pairs at 3.40 Å, all of the Cr–Fe pairs at 3.67 Å, all of the Cr–Cr pairs at 3.90 Å and none at 7.28 Å)", "energy_meV_per_magnetic_atom": -114}, {"order": "spins opposed in all of the Fe–Fe pairs at 3.40 Å, half of the Cr–Fe pairs at 3.67 Å, all of the Cr–Cr pairs at 3.90 Å and all at 7.28 Å", "energy_meV_per_magnetic_atom": -103}, {"order": "spins opposed in all of the Fe–Fe pairs at 3.40 Å, half of the Cr–Fe pairs at 3.67 Å, all of the Cr–Cr pairs at 3.90 Å and none at 7.28 Å", "energy_meV_per_magnetic_atom": -103}, {"order": "Cr opposed to Fe (spins opposed in none of the Fe–Fe pairs at 3.40 Å, all of the Cr–Fe pairs at 3.67 Å, none of the Cr–Cr pairs at 3.90 Å and none at 7.28 Å)", "energy_meV_per_magnetic_atom": -31}, {"order": "parallel spins", "energy_meV_per_magnetic_atom": 0}]}, "ground_state": {"method": "r²SCAN+U", "program": "dft", "energy_above_hull_meV_per_atom": 10}, "notes_on_the_results": {"notes": ["By their coarse meshes of k-points, the list's energies can be several meV off.", "Spins are opposed in all of the Fe–Fe pairs at 3.39 Å and in all of the Cr–Fe pairs at 3.66 Å. The spins form alternating (120) layers, 2.2 Å apart. The pairs that O bridges at over 140° are Cr–O–Cr at 3.89 Å (165°), all opposed.", "This is the lowest state found from 39 collinear starts. The list's distances and energies, per Fe or Cr atom, are from rougher runs with fewer k-points, on the structure relaxed from parallel spins. With the two compared states relaxed and with the full k-points, this state lies 121 meV per Fe or Cr atom below parallel spins. The list leaves out further states, from −90 up."]}}